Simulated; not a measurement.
{"formula": "C11H19N3O6", "space_group": "P-1", "property": "band gap", "method": {"name": "HSE06, without phonons or spin–orbit coupling, but for the values that name the coupling", "program": "dft", "known_error": "In our tests on crystals of molecules or rare-gas atoms, HSE06's gap was 2 to 4.6 eV narrower than our G₀W₀'s and 3.8 narrower than one measured band gap, though 0.3 above one edge of absorption."}, "notes": ["HSE06's band edges were sought on its k-mesh, at points where the ground state's bands lie at or near their edges, and where its own levels pointed to a narrower gap. So a place that symmetry doesn't fix is usually taken from those bands, and is only rough.", "Coordinates of k are in the reciprocal axes of the conventional cell."], "values": {"band_gap_eV": 4.68, "gap_type": "direct", "valence_top_at": "near k = (0.25, 0.33, 0.42)", "conduction_bottom_at": "near k = (0.25, 0.33, 0.42)", "least_direct_gap_eV": 4.68, "band_gap_with_spin_orbit_eV": 4.68}, "structure": {"cell": {"a": 6.95, "b": 9.78, "c": 11.193, "alpha": 63.41, "beta": 77.47, "gamma": 71.13}, "sites": [["C", "2i", 0.0052, 0.2654, 0.2245], ["C", "2i", 0.0176, 0.707, 0.2015], ["C", "2i", 0.0928, 0.1803, 0.3462], ["C", "2i", 0.1348, 0.2778, 0.108], ["C", "2i", 0.2023, 0.5804, 0.1853], ["C", "2i", 0.2179, 0.6498, 0.7839], ["C", "2i", 0.2406, 0.8468, 0.2161], ["C", "2i", 0.302, 0.1146, 0.3463], ["C", "2i", 0.3534, 0.9385, 0.781], ["C", "2i", 0.4183, 0.1351, 0.224], ["C", "2i", 0.4263, 0.724, 0.1946], ["H", "2i", -0.0021, 0.1661, 0.4395], ["H", "2i", 0.0251, 0.1965, 0.8952], ["H", "2i", 0.0635, 0.1366, 0.7041], ["H", "2i", 0.0713, 0.3451, 0.0115], ["H", "2i", 0.1102, 0.3444, 0.7456], ["H", "2i", 0.101, 0.6871, 0.3792], ["H", "2i", 0.1749, 0.5312, 0.1225], ["H", "2i", 0.1937, 0.9457, 0.1216], ["H", "2i", 0.2185, 0.5934, 0.5796], ["H", "2i", 0.2451, 0.485, 0.2826], ["H", "2i", 0.2513, 0.458, 0.5315], ["H", "2i", 0.2742, 0.8902, 0.2815], ["H", "2i", 0.3455, 0.7381, 0.0222], ["H", "2i", 0.3729, 0.0481, 0.4398], ["H", "2i", 0.3777, 0.1873, 0.5751], ["H", "2i", 0.4516, 0.2201, 0.8643], ["H", "2i", 0.4792, 0.6305, 0.2898], ["H", "2i", 0.5057, 0.5602, 0.1081], ["H", "2i", 0.4904, 0.7053, 0.5392], ["O", "2i", 0.1569, 0.5587, 0.5303], ["O", "2i", 0.2528, 0.9157, 0.892], ["O", "2i", 0.2877, 0.5859, 0.8963], ["O", "2i", 0.2781, 0.024, 0.6685], ["O", "2i", 0.3197, 0.6424, 0.6776], ["O", "2i", 0.4218, 0.2842, 0.5437], ["N", "2i", 0.0657, 0.7759, 0.2822], ["N", "2i", 0.3354, 0.2148, 0.1064], ["N", "2i", 0.3778, 0.6499, 0.1183]], "relaxed_in": "r²SCAN+rVV10", "starting_structure": "a measured one from the Crystallography Open Database"}, "ground_state": {"method": "r²SCAN+rVV10", "program": "dft", "energy_above_hull_meV_per_atom": 133, "band_gap_eV": 3.44, "magnetic_order": "none"}, "notes_on_the_results": {"notes": ["The valence bands are as high at the zone-boundary point k = (0.5, 0, 0.5), to within 0.01 eV.", "Spin–orbit coupling doesn't change the gap in r²SCAN on this structure, and so is taken not to change HSE06's."]}, "run_times": {"this_property": ["HSE06 single point with band energies (78 atoms, 12 k-points, bands at 8 k-points): 42 s on 32 vCPUs (Intel Xeon).", "r²SCAN single point, 2 runs (78 atoms): 22 s (18 k-points) and 48 s (72 k-points) on 16 vCPUs (Intel Xeon).", "r²SCAN single point with band energies, 3 runs (78 atoms, 18 k-points): from 15 s (bands at 15 k-points) to 58 s (bands at 104 k-points) on 16 vCPUs (Intel Xeon), summing to 1.9 min.", "r²SCAN+SOC single point with band energies (78 atoms, 18 k-points, with a search for the band edges over many further k-points): 1.8 min on 16 vCPUs (Intel Xeon).", "Together these used 1.7 vCPU-hours.", "Of these, the runs added for a study of the band edges with spin–orbit coupling (methods run: r²SCAN, r²SCAN+SOC) used 78 vCPU-minutes.", "A calculation may also rest on runs that weren't added for it."]}}